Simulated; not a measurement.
{"formula": "TiNb2Mo3", "space_group": "Cmmm", "property": "relaxed structure and formation energy", "method": {"name": "r²SCAN", "program": "dft", "known_error": "On alloys and other crystals with few anions or none in our tests, it missed measured formation enthalpies by 0.05 eV per atom and volumes by 1.5% on average. Its competing phases and elements may have used any of our builds. Put on one zero, their energies agreed within 0.13 meV per atom in nine of ten, but about one magnetic run in fifty ended in another state."}, "notes": ["A learned potential took the relaxation's first steps, and DFT finished it. No distortion of lower symmetry was looked for, except any that an order of spins or orbitals brings, so the crystal may be unstable against one.", "The hull is built from a list of measured and predicted phases of these elements, in the same method. Most of those were relaxed by a learned potential and then loosely by DFT, which in a few left the potential's cell as it was.", "In our tests the cohesive energies of 22 transition metals missed by 0.4 eV per atom on average, and a compound carries its elements' errors in proportion.", "The states at the Fermi level are averaged over about 0.1 eV.", "A label such as Mo1 counts that element's sites, in the structure's order.", "The formation energy is relative to ω-Ti (lower in r²SCAN than its usual form), bcc Nb and bcc Mo.", "Our list of phases has no other structure of this formula, so none was compared."], "values": {"formation_energy_eV_per_atom": -0.091, "energy_above_hull_meV_per_atom": 37, "cohesive_energy_eV_per_atom": 5.83, "band_gap_eV": 0.0, "states_at_fermi_level_per_eV_per_atom": 1.04, "unenhanced_sommerfeld_coefficient_mJ_per_K2_per_mol_of_atoms": 2.45, "density_g_per_cm3": 8.82, "volume_Å3_per_atom": 16.36, "magnetic_order": "none", "dimensions_of_bonding": 3, "is_polar": false, "nearest_neighbours_Å": {"Nb–Mo": 2.75, "Ti–Mo": 2.77}, "neighbours": {"Ti": "8 Mo at 2.77 Å, 4 Nb at 3.18 Å and 2 Ti at 3.20 Å", "Nb": "8 Mo (2 at 2.75, 4 at 2.77 and 2 at 2.79 Å), 2 Ti at 3.18 Å and 4 Nb (2 at 3.20 and 2 at 3.24 Å)", "Mo1": "4 Nb at 2.75 Å, 4 Ti at 2.77 Å and 6 Mo at 3.20 Å", "Mo2": "2 Ti at 2.77 Å, 6 Nb (4 at 2.77 and 2 at 2.79 Å) and 6 Mo (2 at 3.19 and 4 at 3.20 Å)"}, "lowest_mixture_of_other_formulas": [{"formula": "Nb5Mo4", "space_group": "P-3m1", "share_of_atoms": 0.536, "formation_energy_eV_per_atom": -0.125, "structure_is_by_analogy": true}, {"formula": "TiMo2", "space_group": "I4/mmm", "share_of_atoms": 0.286, "formation_energy_eV_per_atom": -0.147, "structure_is_from": "OQMD"}, {"formula": "Ti2NbMo2", "space_group": "R-3m", "share_of_atoms": 0.179, "formation_energy_eV_per_atom": -0.107, "structure_is_from": "OQMD"}], "energy_above_that_mixture_meV_per_atom": 37}, "structure": {"cell": {"a": 4.526, "b": 13.55, "c": 3.201}, "sites": [["Ti", "2a", 0, 0, 0], ["Nb", "4i", 0, 0.3353, 0], ["Mo", "2c", 0.5, 0, 0.5], ["Mo", "4j", 0, 0.167, 0.5]], "relaxed_in": "r²SCAN", "before_relaxation": {"source": "a calculated one from the Alexandria database", "space_group": "Cmmm", "cell": {"a": 4.548, "b": 13.585, "c": 3.219}, "sites": [["Ti", "2a", 0, 0, 0], ["Nb", "4i", 0, 0.3351, 0], ["Mo", "2c", 0.5, 0, 0.5], ["Mo", "4j", 0, 0.1662, 0.5]]}}, "notes_on_the_results": {"notes": ["No lower state came from starting with parallel or opposed spins."]}, "run_times": {"relaxation_and_ground_state": ["The learned potential PET-MAD, first guess at the structure, which DFT may not use (6 atoms): 13 s on 4 vCPUs (Intel Xeon).", "r²SCAN single point, 17 runs: from 8 s (6 atoms, 105 k-points, spin-polarised) to 40 s (12 atoms, 160 k-points, spin-polarised, light settings) on 4 vCPUs (Intel Xeon), summing to 5.6 min.", "r²SCAN single point, 2 runs (12 atoms, spin-polarised, light settings): 8 s (168 k-points) and 14 s (192 k-points) on 16 vCPUs.", "r²SCAN relaxation (6 atoms, 384 k-points, 6 steps): 20 s on 4 vCPUs (Intel Xeon).", "r²SCAN relaxation (6 atoms, 936 k-points, 6 steps): 6 s on 16 vCPUs (AMD EPYC).", "r²SCAN single point with band energies (6 atoms, 432 k-points, bands at 359 k-points): 4 s on 16 vCPUs (AMD EPYC).", "Together these used 33 vCPU-minutes."]}}